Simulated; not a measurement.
{"formula": "NaPu2F6", "space_group": "I4/mmm", "property": "magnetic ordering temperature, exchange couplings and magnons", "method": {"name": "r²SCAN linear response, with a classical Monte Carlo", "program": "The DFT code and UppASD 6.0.2", "known_error": "Our tests had too few crystals with such spins to give its error, but a weak ferromagnet's temperature can be over ten times too high."}, "notes": ["These values belong to the calculated collinear order, which may well not be the real one, and another order would have others.", "The spins are turned slightly, with all the electrons free to relax, and the energy is mapped on E = −Σ J e·e over pairs of unit vectors, so a positive J favours parallel spins.", "The response is on a k-mesh of 288 points, with 192 empty bands and a smearing of 0.1 eV.", "The response leaves out the U with which the crystal was relaxed.", "The Curie–Weiss temperature is much rougher than an ordering temperature, and can have the wrong sign where couplings compete.", "The remaining notes are on the crystal's structure and ground state.", "The ground state's moments on plutonium are the spins alone, without the orbital moments that spin–orbit coupling brings. The real moments on plutonium, and their order, may be quite different, and in many such metals they vanish.", "r²SCAN+U can choose the wrong magnetic order, or give one to a crystal that really has none."], "caution": "Some of these results are doubtful; see the notes after them.", "structure": {"cell": {"a": 4.038, "c": 17.027}, "sites": [["Na", "2a", 0, 0, 0], ["Pu", "4e", 0, 0, 0.3422], ["F", "4d", 0, 0.5, 0.25], ["F", "8g", 0, 0.5, 0.0837]], "relaxed_in": "r²SCAN+U (U = 1 eV on Pu)", "starting_structure": "a calculated one from the Alexandria database"}, "values": {"neel_temperature_K": null}, "ground_state": {"method": "r²SCAN+U", "program": "dft", "energy_above_hull_meV_per_atom": 37, "magnetic_order": "antiferromagnetic", "kind_of_order_is_decided_in_this_method": false}, "notes_on_the_results": {"notes": ["Because of the f moments of Pu, none of the figures below is given as a value.", "An oxide or a halide without a gap is often a false metal, whose couplings can be far from the real crystal's.", "In this calculation it is a metal. Its spins are Pu 5.50 μB, with what they induce around them. Spin–orbit coupling is left out, and the functional describes the f moments of Pu badly, so what follows may be far from the truth.", "The chief couplings in meV, each with the first atom's number of such neighbours and how their spins lie: Pu–Pu +6.32 (2 at 4.04 Å, parallel), +0.19 (2 at 4.04 Å, parallel), −0.23 (4 at 4.24 Å, opposed), 0.00 (4 at 6.72 Å, parallel), +0.11 (2 at 8.08 Å, parallel), +0.01 (2 at 8.08 Å, parallel).", "All of one atom's couplings add up to: Pu +14.1 meV. In such a sum each counts as positive where it favours this order. The model fades them out between 7 and 14 Å, and each sum is of the faded ones, though the chief couplings are given whole. Pairs that the crystal's symmetry relates have different couplings in this order, which no Heisenberg model on a rigid lattice would give. One cause may be that the order strains the cell, so that the pairs' lengths differ from those listed by up to 0.06 Å. The couplings are therefore averaged for all but the magnons, and then add up to: Pu +14.1 meV. In the model, parallel spins lie 1.0 meV per spin above this order, with the structure held.", "In the model this order is stable against every small turn, so no spiral, canting or other order lies lower.", "In a classical Monte Carlo (UppASD) it orders at 31 K, against 55 K in mean field. In one direction its order has next to no stiffness, since its layers or chains are hardly coupled or since couplings cancel, and a lone layer or chain of such spins never quite orders. So the Monte Carlo's figure is only an estimate: the temperature at which the order spreads across the finite sample that was simulated, or across one of its layers. Whether and where the real crystal orders would depend on its anisotropy and on quantum fluctuations, which are left out. The Curie–Weiss temperature is +47 K.", "Magnons, by UppASD's linear spin-wave theory without anisotropy: their band is 9.8 meV wide, and long waves travel at 0.83 km/s in the fastest direction and 0.06 in the slowest. The higher magnons would be broadened by the electrons' spin flips.", "The remaining notes are on the crystal's structure and ground state.", "The lowest calculated mixture of competing phases rests on the fitted energy of Pu, with which that metal's compounds can be off by 1 eV for each of its atoms. Alloys and other metal-rich compounds of Pu are left out in r²SCAN+U, and one of them might lower the mixture.", "The magnetic order is undecided, since the lowest states are too close to rank with confidence.", "An order of the f orbitals strains the crystal by up to 0.7% and shifts atoms by up to 0.02 Å, which is averaged out in the structure that is given.", "The crystal comes out as a metal with its U, which suits insulators: a U favours moments, and an order of charges or orbitals that would open a gap can be missed.", "Spin–orbit coupling takes the ground state's density of states at the Fermi level from 0.63 to 0.77 per eV per atom."]}, "run_times": {"this_property": ["r²SCAN single point (18 atoms, 50 k-points, spin-polarised, light settings): 66 s on 4 vCPUs (Intel Xeon).", "r²SCAN single point with exchange couplings (18 atoms, 288 k-points, spin-polarised): 44 min on 32 vCPUs (Intel Xeon).", "UppASD, classical Heisenberg Monte Carlo temperature scan with the model's ground state and spin waves (4 spins and 324 couplings per cell, supercells of some thousands of spins): 34 s on 16 vCPUs (AMD EPYC).", "Together these used 24 vCPU-hours."]}}